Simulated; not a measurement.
{"formula": "Sc2GeSi", "space_group": "P2_1/m", "property": "plasma frequency and Fermi velocity", "method": {"name": "r²SCAN", "program": "The DFT code and BoltzTraP2 26.3.1", "known_error": "In our tests on 28 metals, its plasma frequencies missed the measured ones by 13% in the median and were mostly too high, most of all in the magnets Fe and FeSn, at 1.7 and 2.6 times the measured."}, "notes": ["BoltzTraP2 interpolated the bands from 390 irreducible k-points. The sums over the Fermi surface are at 300 K, without spin–orbit coupling. The plasma frequency is Drude's, unscreened. All electrons are taken to have one mean free path λ, which isn't calculated. Correlations that make electrons heavier are left out."], "values": {"plasma_frequency_eV": 3.82, "rms_fermi_velocity_1e5_m_per_s": 4.74, "resistivity_times_mean_free_path_1e-16_ohm_m2": 16.4, "lowest_plasma_frequency_eV": 2.04, "highest_plasma_frequency_eV": 5.69, "resistivity_times_mean_free_path_along_best_axis_1e-16_ohm_m2": 7.39, "resistivity_times_mean_free_path_along_worst_axis_1e-16_ohm_m2": 55.6}, "structure": {"cell": {"a": 5.379, "b": 3.71, "c": 7.81, "beta": 107.79}, "sites": [["Sc", "2e", 0.2028, 0.25, 0.429], ["Sc", "2e", 0.7113, 0.25, 0.9328], ["Ge", "2e", 0.621, 0.25, 0.2928], ["Si", "2e", 0.1237, 0.25, 0.7921]], "relaxed_in": "r²SCAN", "starting_structure": "a calculated one from the Alexandria database"}, "ground_state": {"method": "r²SCAN", "program": "dft", "energy_above_hull_meV_per_atom": 8, "magnetic_order": "none"}, "notes_on_the_results": {"notes": ["The plasma frequency is 5.69 eV along b, 2.70 at 12° from a and 2.04 at 12° from the normal to the ab plane, with a root mean square of 3.82. On their own k-mesh, these sums have 0.46 states per eV and atom at the Fermi level.", "The resistivity times λ is 7.39 × 10⁻¹⁶ Ω m² along b, 34.1 at 11° from a and 55.6 at 11° from the normal to the ab plane, with a harmonic mean of 16.4."]}, "run_times": {"this_property": ["r²SCAN single point with band energies, 3 runs (8 atoms, 288 k-points): from 8 s (bands at 144 k-points) to 9 s (bands at 320 k-points) on 16 vCPUs (AMD EPYC), summing to 26 s.", "BoltzTraP2, band interpolation and Boltzmann transport, 2 runs (8 atoms, 5 bands): 3 s (144 irreducible k-points) and 3 s (390 irreducible k-points) on 4 vCPUs (AMD EPYC).", "Together these used 7.3 vCPU-minutes."]}}